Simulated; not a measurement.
{"formula": "C2H8Br3CuNO", "space_group": "P-1", "property": "surface energy and band edges", "of": {"face": "(0 1 1)", "termination": "Cu, with OH at 0.62 Å beneath it as cut"}, "method": {"name": "r²SCAN+rVV10 on a slab, with HSE06 for the band edges that are marked so", "program": "dft", "known_error": "Magnets with a gap are untested, and on ten faces of other crystals ionisation energies were on average 0.8 eV too low in r²SCAN and 0.4 eV off in HSE06, and up to 1.7 and 1.1 too low."}, "notes": ["The slab was started in the crystal's magnetic order, and no other was tried at the face.", "The band edges are the crystal's own, and leave out the face's states in the gap.", "Layers, chains or molecules can stay where the learned potential left them, with forces under the limit, so the outer atoms' moves are unsure.", "The moments are sizes, for each element's outermost atoms, however deep those lie. Each is within a sphere whose radius is about 0.4 of its atom's shortest bond, so a change in that bond at the face changes the value by that alone.", "The cut breaks 6.7 Cu–Br (2.42 to 2.47 Å) bonds per nm², besides 3.3 H···O (1.83 Å) hydrogen bonds, for the two new faces together.", "The slab's atoms weren't shaken in DFT, so any distortion that orders the orbitals at the face may have been missed. In our tests with a U on six faces whose ions have a choice of orbitals, shaking lowered two surface energies, by 12 and 23%.", "The slab is bare and stoichiometric. A learned potential (PET-OMat) chose its cut and starting positions, from which r²SCAN+rVV10 relaxed it, with its middle held. A reconstruction may have been missed.", "The remaining notes are on the crystal's structure and ground state.", "r²SCAN binds monovalent Cu in halides too weakly against divalent Cu and the metal, by 0.3 to 0.5 eV for each Cu atom in our tests against measurement. So it makes the real CuCl, CuBr and CuI unstable, and halides with less Cu too stable.", "Without a U, the gap in r²SCAN+rVV10 of a compound with moments on an open d shell can be several times too narrow.", "r²SCAN+rVV10 can choose the wrong magnetic order, or give one to a crystal that really has none."], "caution": "Some of these results are doubtful; see the notes after them.", "values": {"surface_energy_J_per_m2": 0.3, "ionisation_energy_eV": 6.54, "electron_affinity_eV": 5.6, "ionisation_energy_hse06_eV": 7.23, "electron_affinity_hse06_eV": 4.99, "gap_at_face_eV": 0.56, "empty_surface_states_below_conduction_bottom_eV": 0.38, "tensile_surface_stress_averaged_over_directions_N_per_m": -0.1, "outer_atoms_move_out_from_slab_middle_A": {"Cu": -1.05}, "moment_within_spheres_of_topmost_atoms_μB": {"Cu": 0.46}, "their_moment_within_spheres_in_the_crystal_μB": {"Cu": 0.5}}, "structure": {"cell": {"a": 6.387, "b": 8.044, "c": 8.728, "alpha": 67.7, "beta": 79.31, "gamma": 78.27}, "sites": [["N", "2i", 0.2257, 0.2517, 0.4934], ["H", "2i", 0.0557, 0.3572, 0.2072], ["H", "2i", 0.1072, 0.3211, 0.5538], ["H", "2i", 0.1337, 0.3703, 0.7833], ["H", "2i", 0.1648, 0.1483, 0.4828], ["H", "2i", 0.2086, 0.5367, 0.0912], ["H", "2i", 0.3487, 0.1929, 0.5674], ["H", "2i", 0.3808, 0.4761, 0.3472], ["H", "2i", 0.4383, 0.2926, 0.2724], ["Cu", "2i", 0.239, 0.9283, 0.1096], ["C", "2i", 0.1361, 0.4609, 0.216], ["C", "2i", 0.3117, 0.3739, 0.3271], ["O", "2i", 0.0144, 0.4202, 0.7158], ["Br", "2i", 0.1282, 0.9114, 0.8604], ["Br", "2i", 0.2789, 0.874, 0.3949], ["Br", "2i", 0.4185, 0.2493, 0.9419]], "relaxed_in": "r²SCAN+rVV10", "starting_structure": "a calculated one from the Materials Project", "slab": {"atoms": 192, "thickness_A": 20.2, "surface_cell": {"a": 9.36, "b": 12.77, "gamma": 89.9}}}, "ground_state": {"method": "r²SCAN+rVV10", "program": "dft", "energy_above_hull_meV_per_atom": 91, "magnetic_order": "antiferromagnetic"}, "notes_on_the_results": {"notes": ["Relaxing moves Cu atoms by up to 1.2 Å, so the values are of a face that has rearranged, and may no longer end as it was cut.", "Another cut of this face gives 0.16 J/m²."]}, "run_times": {"this_property": ["The learned potential PET-OMat, first guess at the structure, which DFT may not use (64 atoms): 16 s on 4 vCPUs (Intel Xeon).", "The learned potential PET-OMat, screening and relaxations of candidate slabs, 6 runs: from 8 s (at most 96 atoms) to 34 min (at most 200 atoms, 12 faces) on 16 vCPUs (AMD EPYC), summing to 59 min.", "r²SCAN+rVV10 relaxation in a fixed cell, 7 runs (6 k-points, spin-polarised, cell with vacuum): from 2.9 min (128 atoms, 11 steps) to 8.1 min (192 atoms, 9 steps) on 16 vCPUs (Intel Xeon), summing to 44 min.", "r²SCAN+rVV10 single point, 13 runs (spin-polarised): from 46 s (64 atoms, 54 k-points) to 3.8 min (192 atoms, 12 k-points, cell with vacuum) on 16 vCPUs (Intel Xeon), summing to 24 min.", "r²SCAN+rVV10 single point with band energies, 5 runs (spin-polarised): from 23 s (64 atoms, 12 k-points, bands at 1 k-point) to 6.8 min (192 atoms, 9 k-points, bands at 14 k-points, cell with vacuum) on 16 vCPUs, summing to 15 min.", "HSE06 single point with band energies (64 atoms, 12 k-points, bands at 3 k-points, spin-polarised): 2.0 min on 32 vCPUs (Intel Xeon).", "HSE06 single point, 3 runs (128 atoms, 4 k-points, spin-polarised, cell with vacuum): 5.8 to 12 min each on 16 vCPUs (Intel Xeon), summing to 28 min.", "Together these used 46 vCPU-hours.", "These runs were for 4 cuts of its faces together."]}}